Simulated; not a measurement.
{"formula": "PdIr2O6", "space_group": "P321", "property": "Bader charges", "method": {"name": "r²SCAN, with Bader's analysis of the density", "program": "our DFT code", "known_error": "In our tests on over 100 crystals, our DFT code's and VASP's mean charges of an element differed by 0.01 e in the median, and by about 0.3 e at most, in perchlorates, where our DFT code's match a calculation with all the electrons."}, "notes": ["A Bader charge is not an oxidation state: in a salt it's usually smaller, and in an alloy it also counts how the atoms share the space.", "Our own script averages the atoms' charges, and gives any maximum of the density on a bond between two like atoms of a non-metal or metalloid to those atoms.", "The values leave out spin–orbit coupling.", "The remaining notes are on the crystal's structure and ground state.", "With spin–orbit coupling a gap in r²SCAN is usually too narrow, so it needn't be nearer the real one than the gap without.", "The magnetic orders were compared without spin–orbit coupling, which is strong on Ir, and can change which is lowest.", "r²SCAN can choose the wrong magnetic order, or give one to a crystal that really has none."], "caution": "The crystal's structure or ground state is in some doubt; see the notes after the results.", "values": {"mean_charges_e": {"Pd": 1.48, "Ir": 1.9, "O": -0.88}, "mean_basin_volumes_Å3": {"Pd": 10.8, "Ir": 11.9, "O": 9.9}}, "structure": {"cell": {"a": 8.733, "c": 4.283}, "sites": [["Pd", "1a", 0, 0, 0], ["Pd", "2d", "1/3", "2/3", 0.4941], ["Ir", "3e", 0.3505, 0, 0], ["Ir", "3f", 0.6845, 0, 0.5], ["O", "6g", 0.1027, 0.2242, 0.2403], ["O", "6g", 0.1099, 0.5761, 0.2458], ["O", "6g", 0.2121, 0.4415, 0.7381]], "relaxed_in": "r²SCAN", "starting_structure": "a calculated one from the Alexandria database"}, "ground_state": {"method": "r²SCAN", "program": "our DFT code", "energy_above_hull_meV_per_atom": 65, "magnetic_order": "ferrimagnetic"}, "notes_on_the_results": {"notes": ["The remaining notes are on the crystal's structure and ground state.", "Without a U, the gap in r²SCAN of a compound with moments on an open d shell can be several times too narrow."]}, "run_times": {"this_property": ["Our DFT code, r²SCAN single point with Bader charges (27 atoms, 360 k-points, spin-polarised): 5.6 min on 16 vCPUs (Intel Xeon)."]}}